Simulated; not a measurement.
{"formula": "Sc8IrSn2", "space_group": "C2/m", "property": "Bader charges", "method": {"name": "r²SCAN, with Bader's analysis of the density", "program": "our DFT code", "known_error": "In our tests on over 100 crystals, our DFT code's and VASP's mean charges of an element differed by 0.01 e in the median, and by about 0.3 e at most, in perchlorates, where our DFT code's match a calculation with all the electrons."}, "notes": ["Sites are numbered by element in the order of the structure's list, and are given only where an element's atoms differ by 0.05 e or more.", "A Bader charge is not an oxidation state: in a salt it's usually smaller, and in an alloy it also counts how the atoms share the space.", "Our own script averages the atoms' charges, and gives any maximum of the density on a bond between two like atoms of a non-metal or metalloid to those atoms.", "Electrons between the atoms, as in an electride, count as an atom's unless the density has a maximum there.", "The values leave out spin–orbit coupling."], "caution": "The crystal's structure or ground state is in some doubt; see the notes after the results.", "structure": {"cell": {"a": 18.21, "b": 4.696, "c": 6.155, "beta": 107.09}, "sites": [["Sc", "4i", 0.0882, 0, 0.458], ["Sc", "4i", 0.1456, 0, 0.0098], ["Sc", "4i", 0.2771, 0, 0.6757], ["Sc", "4i", 0.479, 0, 0.209], ["Ir", "2a", 0, 0, 0], ["Sn", "4i", 0.3213, 0, 0.249]], "relaxed_in": "r²SCAN", "starting_structure": "a calculated one from the Alexandria database"}, "values": {"mean_charges_e": {"Sc": 1.08, "Ir": -3.63, "Sn": -2.49}, "charges_of_unlike_sites_e": {"Sc1": 1.12, "Sc2": 1.05, "Sc3": 1.09, "Sc4": 1.04}, "mean_basin_volumes_Å3": {"Sc": 16.0, "Ir": 42.0, "Sn": 40.6}}, "ground_state": {"method": "r²SCAN", "program": "our DFT code", "energy_above_hull_meV_per_atom": 96, "magnetic_order": "antiferromagnetic"}, "notes_on_the_results": {"notes": ["The remaining notes are on the crystal's structure and ground state.", "DFT often gives a metal weak moments that the real one lacks, so this one's may not be real."]}, "run_times": {"this_property": ["Our DFT code, r²SCAN single point with Bader charges (22 atoms, 216 k-points, spin-polarised): 3.4 min on 16 vCPUs (AMD EPYC)."]}}